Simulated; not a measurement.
{"formula": "BaMoO4", "space_group": "I4_1/a", "property": "the elastic constants, and the bulk, shear and Young's moduli", "method": {"name": "small strains, starting from the crystal as relaxed in optB88-vdW", "program": "VASP 6.6.1", "run_in": "optB88-vdW", "as_run": ["VASP strained the relaxed crystal, in optB88-vdW."], "in_general": "The cell is strained slightly along each independent direction, its atoms are relaxed, and the elastic constants are read from the stresses, in the ground state's own method and magnetic order. The moduli are Hill's means for a dense polycrystal at 0 K. They say how a perfect crystal gives at first, and nothing of when it yields or breaks. Our DFT code, VASP or ABINIT gives the forces and stresses, and our own scripts fit the constants to them. Outside our DFT code they also relax the atoms, and they correct VASP's stress for its cutoff."}, "notes": ["VASP strained the relaxed crystal, in optB88-vdW."], "values": {"bulk_modulus_in_GPa": 64, "shear_modulus_in_GPa": 26, "Young's_modulus_in_GPa": 68}, "structure": {"origin_choice": 2, "cell": {"a": 5.613, "c": 12.786}, "sites": [["Ba", "4a", 0, 0.25, 0.125], ["Mo", "4b", 0, 0.25, 0.625], ["O", "16f", 0.122, 0.0158, 0.7028]], "relaxed_in": "optB88-vdW", "starting_structure": "a measured one from the Crystallography Open Database"}, "notes_on_the_results": {"notes": ["Elastic constants in GPa (atoms relaxed under strains of about 1%, x along a and y in the plane of a and b): C₁₁ = 97.8, C₁₂ = 57.1, C₁₃ = 45.6, C₃₃ = 86.9, C₄₄ = 28.8, C₆₆ = 35.1, C₁₆ = −11.5.", "A polycrystal, by Hill's mean: bulk modulus 64.0 GPa, shear modulus 25.9 GPa, Young's modulus 68.4 GPa, Poisson's ratio 0.32."]}, "run_times": {"this_calculation": ["The learned potential PET-OMat, finite-difference Hessian to precondition DFT's relaxation, 5 runs (12 atoms): 9 to 11 s each on 4 vCPUs (Intel Xeon), summing to 48 s.", "VASP, optB88-vdW relaxation in a fixed cell for the elastic constants, 5 runs (12 atoms, 5×5×5 k-mesh): from 2.0 min (2 steps) to 16 min (4 steps) on 16 vCPUs, summing to 40 min.", "Together these used 11 vCPU-hours."]}}